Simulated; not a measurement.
{"formula": "Y2FeGaC", "space_group": "P4/mmm", "property": "optical response and colour of a metal", "method": {"name": "r²SCAN", "program": "dft", "known_error": "In our tests on 21 metals, its reflectance near 633 nm missed the measured one by 4 percentage points in the median, but by 19 to 28 in copper, TiN and AuAl₂, and in an earlier test by 38 in VN."}, "notes": ["The spectrum is that of independent particles, without local fields or spin–orbit coupling. The free electrons' damping isn't calculated, but taken as 0.1 eV. The transitions between bands are smeared by 0.1 eV, and their lifetimes, which would smooth peaks and dips, are left out.", "A reflectance is a flat surface's at normal incidence, and the colour is that of its mirror reflection in daylight. They and ε are means over polarisations. The film is free-standing and has that mean ε, and the sunlight is AM1.5G. The sphere is far smaller than the wavelength, and a value for a range is a mean over photon energy.", "These are the figures of the magnetic order that is given, and can change much with that order. The plasma energy and colour can be far off if the moments are false.", "The lowest plasmon is taken as the first energy at which ε₁ rises through zero with an ε₂ under 2, or under 5 if that zero is sharp. The strongest peak of energy loss can lie far higher. Over 8 eV ε₁ often grazes zero, so the plasmon can be many eV wide, and another zero could have counted. Its energy hasn't been tested against measurement.", "The remaining notes are on the crystal's structure and ground state.", "r²SCAN puts the magnetic metals Cr, Fe and Co too low in energy beside many of their compounds, so one that has been made can seem unstable, most of all where that element is among its competing phases.", "r²SCAN can give a metal moments that are too large, or that the real one lacks, and can choose the wrong order."], "structure": {"cell": {"a": 4.98, "c": 3.756}, "sites": [["Y", "2e", 0, 0.5, 0.5], ["Fe", "1a", 0, 0, 0], ["Ga", "1c", 0.5, 0.5, 0], ["C", "1b", 0, 0, 0.5]], "relaxed_in": "r²SCAN", "starting_structure": "a calculated one from the Alexandria database"}, "values": {"unscreened_plasma_energy_of_free_electrons_eV": 3.04, "polarisation_of_plasmon_and_onset": "none, as they are those of the mean ε", "lowest_plasmon_eV": 14.58, "interband_onset_eV": null, "reflectance_percent": {"450 nm": 48, "550 nm": 50, "633 nm": 50, "650 nm": 49}, "permittivity_at_633_nm": {"ε1": 4.4, "ε2": 19}, "interband_ε2": {"0.5 eV": 56, "0.75 eV": 30, "1 eV": 27, "1.25 eV": 16, "1.5 eV": 13, "2 eV": 19, "3 eV": 12, "5 eV": 5.0}, "colour_CIELAB": {"L*": 76, "a*": -1, "b*": 2, "C*": 2}, "sunlight_absorbed_by_an_opaque_piece_percent": 48, "daylight_through_a_10_nm_film_percent": 25, "width_of_hyperbolic_range_eV": null, "absorption_of_a_small_sphere_in_water_um2_per_um3": {"400 to 700 nm": 16, "700 to 1350 nm": 7.5}, "mean_interband_ε2_from_800_to_2500_nm": 25}, "ground_state": {"method": "r²SCAN", "program": "dft", "energy_above_hull_meV_per_atom": 30, "magnetic_order": "antiferromagnetic"}, "notes_on_the_results": {"notes": ["The free electrons' plasma energy is 3.04 eV (3.0 across c and 3.1 along c). The mean ε₁ first rises through zero at 1.36 eV, but with an ε₂ of 13 that is too damped to count as a plasmon. The lowest zero that is sharp, or has little loss, is the plasmon at 14.58 eV.", "Up to 8 eV, the mean ε₂ of the transitions between bands has a local peak of 19 at 2.0 eV. It is already over 1 at 0.3 eV, the lowest energy that is looked at, so no onset is given. A clear window, in which it stays under 1 just above the plasmon, is looked for only where the plasmon lies under 5 eV.", "At 633 nm, depending on the polarisation, the reflectance runs from 47 to 52%, a contrast of 5 points.", "Between 0.5 and 5 eV, a small sphere of it in water absorbs with its most prominent peak at 1.39 eV, where its cross-section for each volume is 11 μm² per μm³ and ε is 0.48 + 9.2i for the polarisation that absorbs most. By 5 eV that cross-section has risen further, to 81. The sphere's plasmon needs ε₁ near −3.5 and a small ε₂.", "From 2.28 eV to 3.30 eV, ε₁ is negative for one polarisation and positive for another, and that is the widest of several such stretches. But to count as hyperbolic it has to be larger in size than ε₂ in both, and no such range is 0.05 eV wide. Within that stretch it comes nearest at 2.38 eV, where ε is 2.1 + 14i across c and −4.2 + 21i along c.", "The order of its spins splits polarisations that the structure makes alike, so its contrast between polarisations and any hyperbolic range may owe something to that order, and aren't given as values."]}, "run_times": {"this_property": ["r²SCAN single point with independent-particle optics (10 atoms, 512 k-points, 142 bands, k·p interpolation between the k-points, spin-polarised): 90 s on 16 vCPUs (AMD EPYC)."]}}